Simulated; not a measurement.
{"formula": "Cu2ZnSi0.5Ge0.5S4", "space_group": "Pmn2_1", "property": "random alloy", "of": {"alloy": "Cu2ZnSi1-xGexS4", "x": 0.5}, "method": {"name": "r²SCAN on a special quasirandom cell of 128 atoms, at 0 K and without the entropy of mixing; the gap is HSE06's without spin–orbit coupling, self-consistent on one k-point, plus what a dense mesh adds in the end members, and with degenerate band edges averaged", "program": "The DFT code, and icet 4.0 for the arrangement", "known_error": "In our tests on 80 compounds of Cu or Ag, HSE06 missed the measured gap by 0.35 eV on average, and was usually too narrow; in 15 alloys, mostly of tetrahedral semiconductors, its bowing was 0.2 eV off on average."}, "notes": ["A point with no name holds a band edge of an end member, and in the alloy may lie on a valley's slope.", "In our tests two codes' mixing energies differed by up to 1.3 meV per atom, which here would be 0.04 eV in the interaction parameter.", "The distances are means over each shared site's 4 nearest atoms.", "Coordinates of k are in the reciprocal axes of the conventional cell."], "structure": {"cell": {"a": 7.365, "b": 6.444, "c": 6.144}, "sites": [["Cu", "4b", 0.2488, 0.1708, 0], ["Zn", "2a", 0, 0.346, 0.4912], [{"Si": 0.5, "Ge": 0.5}, "2a", 0, 0.6684, 0.9909], ["S", "2a", 0, 0.3478, 0.8728], ["S", "2a", 0, 0.6793, 0.3485], ["S", "4b", 0.2405, 0.8357, 0.8696]], "relaxed_in": "r²SCAN", "starting_structure": "one between the relaxed Cu2ZnSiS4 and Cu2ZnGeS4, both begun in the structure of Cu2ZnSiS4, which is a measured one from the Crystallography Open Database"}, "values": {"band_gap_eV": 2.09, "band_gap_with_spin_orbit_eV": 2.09, "gap_type": "direct", "valence_top_at": "Γ", "conduction_bottom_at": "Γ", "gaps_to_the_conduction_edge_at_other_points_eV": {"near k = (0, 0, 0.4)": 2.42, "near k = (0, 0.5, 0.34)": 2.47}, "bowing_at_this_x_eV": 0.52, "end_members_gaps_in_this_structure_eV": {"Cu2ZnSiS4": 2.67, "Cu2ZnGeS4": 1.78}, "mixing_energy_meV_per_atom": 1.0, "interaction_parameter_eV_per_shared_site": 0.031, "formation_energy_eV_per_atom": -0.618, "density_g_per_cm3": 4.23, "volume_Å3_per_atom": 18.23, "volume_above_vegards_law_percent": 0.0, "mean_nearest_neighbour_distances_Å": {"Si–S": 2.15, "Ge–S": 2.24}}, "ground_state": {"method": "r²SCAN", "program": "dft", "energy_above_hull_meV_per_atom": 5}, "notes_on_the_results": {"notes": ["Among measured and predicted phases the hull is of Cu2ZnSiS4 (Pc) and Cu2ZnGeS4 (I-4), and lies 4 meV per atom below the end members in this structure, from which the mixing energy is taken.", "The structure is the supercell's average, in Cu2ZnSiS4's symmetry, and the atoms lie up to 0.05 Å from its sites. A learned potential took the relaxation's first steps, and DFT finished it.", "The formation energy is relative to fcc Cu, hcp Zn, diamond Ge, diamond Si and orthorhombic S₈."]}, "run_times": {"this_property": ["r²SCAN single point, 2 runs (16 atoms): 17 s (150 k-points) and 30 s (36 k-points, spin-polarised) on 4 vCPUs (AMD EPYC).", "r²SCAN relaxation (16 atoms, 36 k-points, 4 steps): 11 s on 4 vCPUs (AMD EPYC).", "r²SCAN single point with band energies (16 atoms, 36 k-points, bands at 72 k-points): 8 s on 16 vCPUs (AMD EPYC).", "r²SCAN single point with band energies (16 atoms, 36 k-points, bands at 4 k-points): 16 s on 4 vCPUs (AMD EPYC).", "The learned potential PET-MAD, first guess at the structure, which DFT may not use (16 atoms): 13 s on 4 vCPUs (AMD EPYC).", "r²SCAN single point, 5 runs (16 atoms): from 23 s (64 k-points) to 36 s (192 k-points) on 4 vCPUs (AMD EPYC), summing to 2.3 min.", "r²SCAN relaxation, 2 runs: 15 s (16 atoms, 72 k-points, 5 steps) and 2.1 min (128 atoms, 2×2×2 k-mesh, 4 steps) on 16 vCPUs (AMD EPYC).", "r²SCAN single point with band energies, 2 runs: 25 s (16 atoms, 96 k-points, bands at 95 k-points) and 49 s (128 atoms, 1 k-point, bands at 3 k-points) on 16 vCPUs (AMD EPYC).", "r²SCAN single point with band energies, 3 runs (16 atoms): from 9 s (8 k-points, bands at 3 k-points) to 22 s (96 k-points, bands at 4 k-points) on 4 vCPUs (AMD EPYC), summing to 41 s.", "The learned potential PET-MAD, relaxations of the shaken end members, with the choice of their supercell (128 atoms): 53 s on 4 vCPUs (AMD EPYC).", "HSE06 single point with band energies, 4 runs (16 atoms, bands at 3 k-points): from 32 s (8 k-points) to 40 s (36 k-points) on 16 vCPUs, summing to 2.5 min.", "icet and the learned potential PET-MAD, search for a special quasirandom structure, and its relaxation to start DFT from (128 atoms): 41 s on 4 vCPUs (AMD EPYC).", "r²SCAN+SOC single point with band energies, 2 runs (16 atoms, 8 k-points, bands at 3 k-points): 31 to 34 s each on 4 vCPUs (AMD EPYC).", "HSE06 single point with unfolded bands (128 atoms, 1 k-point, bands at 3 k-points): 49 min on 32 vCPUs (AMD EPYC).", "Together these used 28 vCPU-hours.", "Its runs, timed or not, include those on its pure end members."]}}